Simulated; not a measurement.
{"formula": "Cs2Pt", "space_group": "P6_3/mmc", "property": "electronic permittivity and Born charges", "method": {"name": "HSE06 perturbation theory, with the ions held, on the structure from r²SCAN", "program": "dft", "known_error": "In our tests of HSE06 on 19 crystals without moments, the electronic permittivity was typically 2% from the measured one, and at worst 35% too low."}, "notes": ["The indices and the reflectance, at normal incidence, hold well below the gap and above the vibrations, and the polarisability is by Clausius and Mossotti's relation. A single permittivity is a mean over directions, and the single index and the reflectance follow from the mean electronic permittivity. The principal indices are listed lowest first, and the birefringence is their spread.", "Tensors have x along a and y in the plane of a and b, and a Born tensor is that of the atom at its site's listed position, with a row for each direction of the field. An element's sites are numbered in the structure's order.", "The structure's stability wasn't tested in HSE06.", "The values leave out spin–orbit coupling.", "The remaining notes are on the crystal's structure and ground state.", "A real form can lie above another if it is made at high pressure or temperature. DFT can also misrank two forms, as r²SCAN puts rutile above anatase, and hcp Co above bcc.", "In an intermetallic compound, boride, carbide or silicide of a transition metal, the gap in r²SCAN can be too wide as well as too narrow.", "With spin–orbit coupling a gap in r²SCAN is usually too narrow, so it needn't be nearer the real one than the gap without."], "values": {"electronic_permittivity": 5.98, "refractive_index": 2.45, "principal_refractive_indices": [2.376, 2.48, 2.48], "birefringence": 0.104, "reflectance_below_the_gap": 0.176, "electronic_polarisability_Å3_per_formula_unit": 17.0, "electronic_permittivity_tensor": [[6.15, 0, 0], [0, 6.15, 0], [0, 0, 5.65]], "born_charges_e": [{"site": "Cs1", "mean": 1.38, "tensor": [[1.51, 0, 0], [0, 1.51, 0], [0, 0, 1.13]]}, {"site": "Cs2", "mean": 1.01, "tensor": [[0.95, 0, 0], [0, 0.95, 0], [0, 0, 1.13]]}, {"site": "Pt", "mean": -2.39, "tensor": [[-2.46, 0, 0], [0, -2.46, 0], [0, 0, -2.26]]}]}, "structure": {"cell": {"a": 5.776, "c": 7.898}, "sites": [["Cs", "2a", 0, 0, 0], ["Cs", "2c", "1/3", "2/3", 0.25], ["Pt", "2d", "1/3", "2/3", 0.75]], "relaxed_in": "r²SCAN", "starting_structure": "a calculated one from the Materials Project"}, "ground_state": {"method": "r²SCAN", "program": "dft", "energy_above_hull_meV_per_atom": 66, "magnetic_order": "none"}, "notes_on_the_results": {"notes": ["The remaining notes are on the crystal's structure and ground state.", "Another structure of this formula, one from our own calculations in space group Pnma, lies 35 meV per atom below the crystal."]}, "run_times": {"this_property": ["HSE06 single point (6 atoms, 3×3×3 k-mesh): 10 s on 16 vCPUs (AMD EPYC).", "HSE06 DFPT permittivity and Born charges with their ground state (6 atoms, 3×3×3 k-mesh, further k-points of its own for the field's response): 92 s on 16 vCPUs (AMD EPYC).", "Together these used 27 vCPU-minutes."]}}